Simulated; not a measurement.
{"formula": "LuNi2B2C", "space_group": "I4/mmm", "property": "the elastic constants, and the bulk, shear and Young's moduli", "method": {"name": "small strains, starting from the crystal as relaxed in LAK", "program": "VASP 6.6.1", "run_in": "LAK", "as_run": ["VASP strained the relaxed crystal, in LAK."], "in_general": "The cell is strained slightly along each independent direction, its atoms are relaxed, and the elastic constants are read from the stresses, in the ground state's own method and magnetic order. The moduli are Hill's means for a dense polycrystal at 0 K. They say how a perfect crystal gives at first, and nothing of when it yields or breaks. Our DFT code, VASP or ABINIT gives the forces and stresses, and our own scripts fit the constants to them. Outside our DFT code they also relax the atoms, and they correct VASP's stress for its cutoff."}, "notes": ["VASP strained the relaxed crystal, in LAK."], "values": {"bulk_modulus_in_GPa": 195, "shear_modulus_in_GPa": 84, "Young's_modulus_in_GPa": 219}, "structure": {"cell": {"a": 3.476, "c": 10.656}, "sites": [["Lu", "2a", 0, 0, 0], ["Ni", "4d", 0, 0.5, 0.25], ["B", "4e", 0, 0, 0.3607], ["C", "2b", 0, 0, 0.5]], "relaxed_in": "LAK", "starting_structure": "a calculated one from the Materials Project"}, "notes_on_the_results": {"notes": ["Elastic constants in GPa (atoms relaxed under strains of about 2%, x along a and y in the plane of a and b): C₁₁ = 292, C₁₂ = 179, C₁₃ = 119, C₃₃ = 336, C₄₄ = 62.8, C₆₆ = 156.", "A polycrystal, by Hill's mean: bulk modulus 195 GPa, shear modulus 83.6 GPa, Young's modulus 219 GPa, Poisson's ratio 0.31."]}, "run_times": {"this_calculation": ["The learned potential PET-OMat, finite-difference Hessian to precondition DFT's relaxation, 4 runs (6 atoms): 5 s each on 4 vCPUs (AMD EPYC), summing to 20 s.", "VASP, LAK relaxation in a fixed cell for the elastic constants, 4 runs (6 atoms, 19×19×19 k-mesh): from 15 min (3 steps) to 69 min (4 steps) on 32 vCPUs, summing to 2.8 h.", "Together these used 89 vCPU-hours."]}}